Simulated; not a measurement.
{"formula": "Ca2Pd2Ag", "space_group": "Immm", "property": "electric field gradients and quadrupole couplings", "method": {"name": "r²SCAN", "program": "dft", "known_error": "In our tests on 74 crystals, 83 quadrupole couplings of various elements lay typically 10% from the measured ones, and within 25% four times in five, though small ones can be far off."}, "notes": ["The gradients are for atoms at rest. Vzz is the tensor's principal value of largest size. A coupling is the size of eQVzz/h, for the isotope's tabulated quadrupole moment Q (Stone, IAEA, INDC(NDS)-0833, 2021)."], "caution": "Some of these results are doubtful; see the notes after them.", "structure": {"cell": {"a": 4.475, "b": 5.786, "c": 8.421}, "sites": [["Ca", "4i", 0, 0, 0.2975], ["Pd", "4g", 0, 0.2688, 0], ["Ag", "2b", 0, 0.5, 0.5]], "relaxed_in": "r²SCAN", "starting_structure": "a calculated one from the Materials Project"}, "values": {"sites": {"Ca": {"Vzz_1e21_V_per_m2": -1.84, "asymmetry": 0.97, "isotope": "43Ca", "quadrupole_coupling_size_MHz": 1.82, "highest_NQR_line_MHz": 0.35}, "Pd": {"Vzz_1e21_V_per_m2": null}, "Ag": {"Vzz_1e21_V_per_m2": 10.6, "asymmetry": 0.87}}}, "ground_state": {"method": "r²SCAN", "program": "dft", "energy_above_hull_meV_per_atom": 0, "magnetic_order": "none"}, "notes_on_the_results": {"notes": ["In 10²¹ V/m², Vzz comes out as +12.1 (asymmetry 0.74) at Pd. That isn't given as a value, since it's what is left of large parts that cancel, on which our codes have disagreed.", "At Ag, a coarser mesh of k-points may change the gradient by up to a quarter, or by 0.04 × 10²¹ V/m² where it is small.", "Where the asymmetry is near 1, Vzz's sign and axis say little."]}, "run_times": {"this_property": ["r²SCAN single point with electric field gradients (5 atoms, 3,888 k-points): 15 s on 16 vCPUs (Intel Xeon).", "r²SCAN single point with electric field gradients (5 atoms, 1,728 k-points): 13 s on 4 vCPUs (AMD EPYC).", "Together these used 4.9 vCPU-minutes."]}}